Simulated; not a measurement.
{"formula": "MgAg4In", "space_group": "C2/m", "property": "electric field gradients and quadrupole couplings", "method": {"name": "r²SCAN", "program": "dft", "known_error": "In our tests on 74 crystals, 83 quadrupole couplings of various elements lay typically 10% from the measured ones, and within 25% four times in five, though small ones can be far off."}, "notes": ["The gradients are for atoms at rest. Vzz is the tensor's principal value of largest size. A coupling is the size of eQVzz/h, for the isotope's tabulated quadrupole moment Q (Stone, IAEA, INDC(NDS)-0833, 2021). A site's number counts its element's sites in the structure's order.", "Spin–orbit coupling is left out, which can move the gradients at and beside In. In our tests it moved some heavy elements' by next to nothing, and Bi's in Bi₂Se₃ by over half."], "caution": "Some of these results are doubtful; see the notes after them.", "structure": {"cell": {"a": 4.882, "b": 9.273, "c": 4.876, "beta": 98.36}, "sites": [["Mg", "2a", 0, 0, 0], ["Ag", "4g", 0, 0.3315, 0], ["Ag", "4h", 0, 0.1662, 0.5], ["In", "2d", 0, 0.5, 0.5]], "relaxed_in": "r²SCAN", "starting_structure": "a calculated one from the Alexandria database"}, "values": {"sites": {"Mg": {"Vzz_1e21_V_per_m2": -0.43, "asymmetry": 0.72, "isotope": "25Mg", "quadrupole_coupling_size_MHz": 2.07, "highest_NQR_line_MHz": 0.573}, "Ag1": {"Vzz_1e21_V_per_m2": 1.85, "asymmetry": 0.77}, "Ag2": {"Vzz_1e21_V_per_m2": 1.24, "asymmetry": 0.05}, "In": {"Vzz_1e21_V_per_m2": 2.28, "asymmetry": 0.79, "Vzz_axis": "along b (towards a neighbouring Ag)", "isotope": "115In", "quadrupole_coupling_size_MHz": 42.6, "highest_NQR_line_MHz": 6.74}}}, "ground_state": {"method": "r²SCAN", "program": "dft", "energy_above_hull_meV_per_atom": 7, "magnetic_order": "none"}, "notes_on_the_results": {"notes": ["At In, a coarser mesh of k-points changes the gradient by 8%.", "By Löwdin's projections, In's p orbital along the axis of Vzz holds 0.96 electrons, and the two across it 1.06 each on average. These counts move charge from anions to cations, so they compare only between sites with like neighbours, and to about 0.03 electron. In our tests an imbalance of under 0.2 electron followed the gradient poorly.", "At Mg, Ag1 and Ag2, a coarser mesh of k-points may change the gradient by up to a quarter, or by 0.04 × 10²¹ V/m² where it is small."]}, "run_times": {"this_property": ["r²SCAN single point with electric field gradients, 2 runs (6 atoms): 17 s (1,890 k-points) and 25 s (4,125 k-points) on 16 vCPUs (AMD EPYC).", "r²SCAN single point (6 atoms, 800 k-points): 36 s on 4 vCPUs (AMD EPYC).", "Together these used 14 vCPU-minutes."]}}